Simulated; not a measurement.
{"formula": "CsTl2TaO4", "space_group": "Imm2", "property": "orbital make-up of the electronic states", "method": {"name": "r²SCAN, with Löwdin's projections of the states", "program": "our DFT code", "known_error": "In our tests on 61 crystals, our DFT code and VASP agreed within 0.05 eV on a centre and 1 point on a share nine times in ten, but another choice of orbitals often changes a share by 10 to 60% of itself, and typically moves a centre by 0.1 eV, or by 0.3 for an early metal's d and 0.7 for a metal's p."}, "notes": ["Our DFT code projects the states on free atoms' orbitals, made orthogonal by Löwdin's method, and our own script averages over energy, so counts and shares are approximate.", "A shell's centre is the mean energy of the middle 80% of its filled states, over all its element's atoms, and its marks are the means around their 10% and 90% points. Its count includes its share of the bonds, so a formally empty shell has one too.", "What a shell has below the lowest energy that is counted, as in the 2s bands of N, O and F, is left out, so its count can be short.", "Energies are from the valence-band top, and states are counted down to −12 eV, or −17 for Cs 5p and Tl 6s. A shell may have gaps between its marks, so its centre is a mean and needn't be a level. Weight in a distant band can pull a mark far out, and the centre too.", "The shares of the highest filled and the lowest empty state are means over any states that are degenerate with them. Those within 0.3 eV can differ, since a flatter band nearby can outweigh that state.", "The rest of the states lies in shells that aren't named, such as most elements' outer s, or in no orbital, as between the atoms. Most metals' empty p shells aren't projected on, so their neighbours' counts and shares take in part of that weight.", "The empty d shell of Cs isn't projected on, so the other atoms' shares take in part of that weight.", "These states are calculated without spin–orbit coupling, which would split Cs 5p, Ta 5d and Tl 6p.", "The remaining notes are on the crystal's structure and ground state.", "In a wide-gap oxide of Ti, V, Nb, Ta, Mo or W, the gap in r²SCAN is typically 0 to 15% below the measured edge of absorption, by our tests."], "values": {"filled_shells": {"Cs 5p": {"electrons_per_atom": 5.9, "centre_eV": -7.21, "lower_mark_eV": -7.3, "upper_mark_eV": -6.7}, "Tl 6s": {"electrons_per_atom": 1.8, "centre_eV": -3.02, "lower_mark_eV": -4.8, "upper_mark_eV": -0.3}, "Tl 6p": {"electrons_per_atom": 0.7, "centre_eV": -2.11, "lower_mark_eV": -5.6, "upper_mark_eV": -0.4}, "Ta 5d": {"electrons_per_atom": 2.6, "centre_eV": -2.97, "lower_mark_eV": -4.5, "upper_mark_eV": -1.7}, "O 2p": {"electrons_per_atom": 4.9, "centre_eV": -1.95, "lower_mark_eV": -3.9, "upper_mark_eV": -0.7}}, "shares_within_0.3_eV_of_the_valence_band_top_percent": {"O 2p": 58, "Tl 6s": 29, "Tl 6p": 8, "Ta 5d": 2, "the rest": 4}, "shares_within_0.3_eV_of_the_conduction_band_bottom_percent": {"Tl 6p": 63, "O 2p": 7, "Ta 5d": 1, "Tl 6s": 1, "the rest": 28}, "shares_of_the_highest_filled_state_percent": {"O 2p": 63, "Tl 6s": 26, "Tl 6p": 8, "Ta 5d": 1, "the rest": 2}, "shares_of_the_lowest_empty_state_percent": {"Tl 6p": 60, "O 2p": 9, "the rest": 31}}, "structure": {"cell": {"a": 6.281, "b": 8.751, "c": 6.941}, "sites": [["Cs", "2a", 0, 0, 0], ["Tl", "4d", 0, 0.2147, 0.5178], ["Ta", "2b", 0, 0.5, 0.9869], ["O", "4c", 0.2492, 0, 0.6317], ["O", "4d", 0, 0.3263, 0.8361]], "relaxed_in": "r²SCAN", "starting_structure": "a calculated one from the Open Quantum Materials Database"}, "ground_state": {"method": "r²SCAN", "program": "our DFT code", "energy_above_hull_meV_per_atom": 48, "magnetic_order": "none"}, "notes_on_the_results": {"notes": ["The highest energy at which Cs 5p holds most of the states is −7.11 eV, and the next band begins 2.15 eV above that."]}, "run_times": {"this_property": ["Our DFT code, r²SCAN single point with density of states (8 atoms, 5×5×5 k-mesh, 11×11×11 k-mesh for the density of states): 25 s on 16 vCPUs (Intel Xeon)."]}}